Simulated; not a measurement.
{"formula": "PdSb2O6", "space_group": "P4_2/mnm", "property": "band gap", "method": {"name": "HSE06, without phonons or spin–orbit coupling", "program": "dft", "known_error": "In our one test on a magnet of a 4d or 5d metal HSE06's gap was about 2 eV wider than the measured one, and in 44 magnetic insulators of 3d metals it missed by 0.7 eV on average."}, "notes": ["Whether the gap is direct is judged in the zone of the magnetic cell, which is twice as large as the crystal's primitive cell and folds its bands.", "Spin–orbit coupling, which is left out, may change this gap.", "The remaining notes are on the crystal's structure and ground state.", "r²SCAN can choose the wrong magnetic order, or give one to a crystal that really has none."], "caution": "Some of these results are doubtful; see the notes after them.", "structure": {"cell": {"a": 4.765, "c": 9.474}, "sites": [["Pd", "2a", 0, 0, 0], ["Sb", "4e", 0, 0, 0.3321], ["O", "4f", 0.3182, 0.3182, 0], ["O", "8j", 0.2962, 0.2962, 0.3199]], "relaxed_in": "r²SCAN", "starting_structure": "a guess, made by putting other elements into another crystal's structure, and relaxing or resizing it with learned potentials"}, "values": {"band_gap_eV": 1.16, "gap_type": "indirect", "least_direct_gap_eV": 1.2, "band_gap_with_spin_orbit_eV": null}, "ground_state": {"method": "r²SCAN", "program": "dft", "energy_above_hull_meV_per_atom": 0, "band_gap_eV": 0.09, "band_gap_with_spin_orbit_eV": 0.07, "magnetic_order": "antiferromagnetic"}, "notes_on_the_results": {"notes": ["HSE06 can hold up moments and open a false gap in a compound of a 4d or 5d metal that is really a metal, as many ruthenates and molybdates are.", "HSE06 with spin–orbit coupling isn't set up here for magnets. The change that the coupling makes in r²SCAN would leave a gap of 1.14 eV, but what it does to this partly filled shell there needn't hold in HSE06.", "The remaining notes are on the crystal's structure and ground state.", "The ground state's band edges weren't searched for again with spin–orbit coupling, so its gap with that may be too wide."]}, "run_times": {"this_property": ["HSE06 single point with band energies (36 atoms, 45 k-points, bands at 9 k-points, spin-polarised): 2.2 min on 32 vCPUs (AMD EPYC)."]}}